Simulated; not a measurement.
{"formula": "MoS2", "space_group": "P6_3/mmc", "property": "point defect", "of": {"defect": "C on Mo's site"}, "method": {"name": "r²SCAN+rVV10 supercell at one k-point, searched from several starting structures in PBEsol, corrected for its size, and set against HSE06's band edges", "program": "VASP 6.6.1, with our DFT code for the band edges and the permittivity, and pydefect 0.10.1 for the correction", "known_error": "This sort of defect wasn't checked systematically, but donors' levels deeper than 0.1 eV were 0.4 eV from measured ones on average, and anion vacancies' 0.6 eV; formation energies were 0.5 eV off for Schottky and Frenkel pairs, nearly all in halides, and a like calculation of neutral oxygen vacancies was 0.8 eV off."}, "notes": ["Charges from +2 to −2 were calculated, in a supercell of 54 atoms whose images lie 9.5 Å apart. There, at one mean-value k-point, away from Γ, VASP relaxed 27 defect structures with PBEsol, and then, with r²SCAN+rVV10, the best at each charge that the defect held. A relaxation stops, often at its first step in the second functional, once it is predicted to gain under 4 meV more in the first or 8 meV in the second, and that gain is counted. One that runs out of steps may have up to 50 meV left. The size correction (after Kumagai and Oba) uses a static permittivity of 5.8 to 14.8 by axis.", "Each charge's spin was chosen at a k-point that splits degenerate levels, and in PBEsol unless another came close there, so a higher one may be the true one. An electron that might trap itself beside it wasn't sought. Only the nearest neighbours are listed, so longer bonds may be left out."], "caution": "Some of these results are doubtful; see the notes after them.", "structure": {"cell": {"a": 3.173, "c": 12.435}, "sites": [["Mo", "2c", "1/3", "2/3", 0.25], ["S", "4f", "1/3", "2/3", 0.6249]], "relaxed_in": "r²SCAN+rVV10", "starting_structure": "a measured one from the Crystallography Open Database"}, "values": {"stable_charges": null, "transition_levels": null, "formation_energy_with_fermi_level_at_valence_band_top_eV": null, "formation_energy_with_fermi_level_in_mid_gap_eV": null}, "ground_state": {"method": "r²SCAN+rVV10", "program": "our DFT code", "energy_above_hull_meV_per_atom": 0, "magnetic_order": "none"}, "notes_on_the_results": {"notes": ["The band edges are HSE06's, by our DFT code, 1.5 eV apart. Aligned by the mean electrostatic potential, HSE06's valence-band top lies 0.28 eV below r²SCAN+rVV10's, and its conduction-band bottom 0.18 eV above r²SCAN+rVV10's, whose gap is 1.02 eV with the supercell's settings. Unless it is said below, a deep level stays put while those edges move, so its depth changes by that edge's shift.", "The defect's levels aren't settled, since not every starting structure settled in the search for a distortion that traps a hole there.", "What follows is what came out all the same, and none of it is settled. As the Fermi level rises through the gap, the defect's charge goes from +1 to 0, then −1, then −2. (+1/0) lies 0.14 eV above the valence-band top and 1.33 eV below the conduction-band bottom. (0/−1) lies 0.49 eV above the valence-band top and 0.98 eV below the conduction-band bottom. (−1/−2) lies 1.18 eV above the valence-band top and 0.30 eV below the conduction-band bottom.", "At a charge of 0, it has 3 S at 1.78 Å, where Mo had 6 S at 2.40 Å (of which 3 S are now 2.97 to 3.54 Å away), and lies 1.1 Å off the site, and one S atom has moved 0.8 Å towards the defect's site. At a charge of −1, with one unpaired electron and 50% of the atoms' spin on two Mo, it has 4 S at 1.83 to 1.88 Å, where Mo had 6 S at 2.40 Å (of which 2 S are now 3.21 Å away), and lies 0.8 Å off the site, and one S atom has moved 1.0 Å towards the defect's site. At a charge of +1, with one unpaired electron and 57% of the atoms' spin on two Mo, it has 4 S at 1.85 Å, where Mo had 6 S at 2.40 Å (of which 2 S are now 3.22 Å away), and lies 0.9 Å off the site, and one S atom has moved 1.1 Å towards the defect's site. At a charge of −2, it has 4 S at 1.83 to 1.89 Å, where Mo had 6 S at 2.40 Å (of which 2 S are now 3.22 Å away), and lies 0.8 Å off the site, and one S atom has moved 0.9 Å towards the defect's site.", "Formation energy, not settled: 4.80 eV with the Fermi level in mid-gap (4.90 eV at the valence-band top and 3.76 eV at the conduction-band bottom), under the conditions of growth that favour the defect most, with chemical potentials, counted from the elements at 0 K, of 0.00 eV for C and −2.97 eV for Mo, in equilibrium with elemental C and elemental S.", "At a charge of 0 the defect can capture an electron from the conduction-band bottom, which frees 0.98 eV. Its luminescence isn't settled, since its levels aren't, so these numbers are only for information. The atoms then move, by 4.3 amu^½ Å in mass-weighted distance, and give 0.14 eV to phonons, so the emission peaks at 0.84 eV. By the forces that set off that motion, the phonons' mean energy is 23 meV, and so the Huang–Rhys factor is 6.1. That makes the band 0.13 eV wide at half its height in the cold, and 0.21 eV at 300 K. The two states' parabolas cross 1.3 eV up, which is the classical barrier to capture without light. Any error in HSE06's gap passes into these energies.", "The spin isn't settled, since with two unpaired electrons the charge of 0 lies only about 0.01 eV higher than with none. That near the conduction-band bottom, and at so high a charge, (−1/−2) may not lie in the gap at all, given the error of the correction for the cell's size. Not every starting structure settled in the search for a distortion that traps a hole at a charge of 0, so a lower state at a charge of +1 may have been missed.", "No functional gave this defect settled charges or levels, so there are none to compare. The defect wasn't calculated in DD-RSH-CAM.", "Across a series of dopants on Mo's site in this crystal, r²SCAN+rVV10, HSE06 and DD-RSH-CAM agree on the trend of the levels that all three give as values. Among 20 dopants, 224 pairs of those levels have the same charges and lie at least 5% of the gap apart in some functional, and all three put 224 of these pairs in the same order. That leaves out any level that one of them doesn't settle, on which they may agree less. On whether a dopant can turn positive, negative, both or neither anywhere in the gap, they agree for 19 of the 20 whose stable charges all three give.", "The remaining notes are on the crystal's structure and ground state.", "At its size, the gap in r²SCAN+rVV10 is typically 20 to 40% too narrow, by our tests, and can be under half the real one."]}, "run_times": {"this_property": ["Our DFT code, r²SCAN single point, 2 runs (6 atoms): 4 s (98 k-points) and 9 s (432 k-points) on 4 vCPUs (Intel Xeon).", "Our DFT code, r²SCAN single point with band energies, 4 runs (6 atoms): from 7 s (98 k-points, bands at 8 k-points) to 11 s (98 k-points, bands at 79 k-points) on 4 vCPUs (Intel Xeon), summing to 34 s.", "Our DFT code, HSE06 single point with band energies (6 atoms, 243 k-points, bands at 4 k-points): 47 s on 16 vCPUs (Intel Xeon).", "Our DFT code, r²SCAN DFPT Γ-point phonons, permittivity and Born charges with their ground state (6 atoms, 243 k-points, further k-points of its own for the field's response): 12 s on 16 vCPUs (Intel Xeon).", "pydefect, finite-size charge corrections, 36 runs: 2 to 6 s each on 4 vCPUs (AMD EPYC), summing to 97 s.", "Its runs, timed or not, include those on the perfect crystal, and any on an element, but not those behind its hull of competing phases."]}}